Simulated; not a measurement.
{"formula": "ScHf5P6", "space_group": "C2/m", "property": "Bader charges", "method": {"name": "r²SCAN, with Bader's analysis of the density", "program": "our DFT code", "known_error": "In our tests on over 100 crystals, our DFT code's and VASP's mean charges of an element differed by 0.01 e in the median, and by about 0.3 e at most, in perchlorates, where our DFT code's match a calculation with all the electrons."}, "notes": ["A Bader charge is not an oxidation state: in a salt it's usually smaller, and in an alloy it also counts how the atoms share the space.", "Our own script averages the atoms' charges, and gives any maximum of the density on a bond between two like atoms of a non-metal or metalloid to those atoms.", "Electrons between the atoms, as in an electride, count as an atom's unless the density has a maximum there.", "The values leave out spin–orbit coupling."], "values": {"mean_charges_e": {"Sc": 1.63, "Hf": 1.82, "P": -1.79}, "mean_basin_volumes_Å3": {"Sc": 10.3, "Hf": 13.2, "P": 23.1}}, "structure": {"cell": {"a": 6.408, "b": 11.101, "c": 6.418, "beta": 109.46}, "sites": [["Sc", "2a", 0, 0, 0], ["Hf", "2d", 0, 0.5, 0.5], ["Hf", "4g", 0, 0.3336, 0], ["Hf", "4h", 0, 0.1645, 0.5], ["P", "4i", 0.2511, 0, 0.7513], ["P", "8j", 0.2491, 0.3328, 0.7486]], "relaxed_in": "r²SCAN", "starting_structure": "a calculated one from the Alexandria database"}, "ground_state": {"method": "r²SCAN", "program": "our DFT code", "energy_above_hull_meV_per_atom": 47, "magnetic_order": "none"}, "run_times": {"this_property": ["Our DFT code, r²SCAN single point with Bader charges (12 atoms, 8×8×8 k-mesh): 25 s on 16 vCPUs (AMD EPYC)."]}}